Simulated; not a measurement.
{"conductor": "W (bcc)", "boundary": "Σ29 (423)[11-2] symmetric tilt boundary", "disorientation_deg": 46.4, "series": ["The resistance of grain boundaries in W (bcc): symmetric tilt about [11-2]", "The resistance of the Σ29 (423)[11-2] symmetric tilt boundary in cubic conductors"], "method": "Landauer transmission at zero bias between two semi-infinite perfect crystals, from plane-wave PAW DFT in our DFT code, in r²SCAN, PBEsol, LAK (the meta-GGA of Lebeda, Aschebrock and Kümmel) and PBEsol+SOC (with spin–orbit coupling), all on one structure. The junction's potential comes from a slab of 165 atoms, with about 15 Å or more of each crystal, k-points that span 38 Å or more, a Gaussian smearing of 0.1 eV and no search for lower electronic states. Each crystal's potential comes from a bulk run of its own. The plane waves fade out smoothly around 330 eV in r²SCAN, 330 eV in PBEsol, 570 eV in LAK and 330 eV in PBEsol+SOC. The conductance per area, G, is averaged over the electrons' energies at 300 K, with the atoms at rest, and is summed over 608 inequivalent k-points in r²SCAN, which the program refined. With G₁ and G₂ the perfect crystals' ballistic conductances, the specific resistance is 1/G − (1/G₁ + 1/G₂)/2, a formula that takes the arriving electrons' directions to be randomised. 1 fΩ m² is 10⁻¹⁵ Ω m². In r²SCAN, PBEsol, LAK and PBEsol+SOC we left out the program's second self-consistent run, at 300 K and on refined k-points.", "structure_found_by": "The clean boundary is flat, ordered and at 0 K. 1,411 trials on interatomic potentials, ranked by the learned potential PET-MAD, proposed its forms. r²SCAN relaxed the best in a periodic bicrystal, whose boundaries are about 13 Å apart, and this is the lowest that ended soundly, or the simplest that ties with it. It was then set between two perfect crystals at r²SCAN's lattice, which were held at the offset of that bicrystal's grains, and r²SCAN relaxed the 19 Å between them again, in a slab with about 7 Å or more of each.", "tests": "On 15 ordered grain boundaries in 11 conductors, 25 Å of each crystal in the slab changed the resistance by at most 0.5%. Relaxing a region about 10 Å thicker around each of those boundaries changed its resistance by at most 2%. As a second code, SIESTA with TBtrans repeated 200 of our smaller ordered boundaries in PBEsol, on the same structures and by the same formula. Of those, 95 had a guest, and 183 were drawn at random. It gave no result on 2 more. Our DFT code's whole resistance differed from SIESTA's by a median 1.3%, and by at most 20%.", "lab_check": "This method missed its lab check. As a share of what measured polycrystals show for each boundary crossed, which is itself uncertain by up to twofold, the median resistance of clean coincidence boundaries was about 90% in Al, 20% in Cu and 20% in Ni. Against less certain measurements it was about 50% in Au and 80% in Mo. Aluminium's coherent twin resisted 9 times as much as in its one measurement, in each of two programs. Earlier studies by this method missed too, as real boundaries in bulk metals resisted more than the calculated ones.", "doubts": ["Some of these results are doubtful; see the notes after them."], "results": {"r²SCAN": {"specific_resistance_fOhm_m2": 1.59, "conductance_per_fOhm_m2": 0.3591, "perfect_crystal's_ballistic_conductance_per_fOhm_m2": 0.834, "percent_of_channels_reflected": 57.0, "program's_estimate_of_the_k_sum's_error_in_the_conductance_percent": 0.8}, "PBEsol": {"specific_resistance_fOhm_m2": 1.43, "conductance_per_fOhm_m2": 0.3966, "perfect_crystal's_ballistic_conductance_per_fOhm_m2": 0.919, "percent_of_channels_reflected": 56.9, "program's_estimate_of_the_k_sum's_error_in_the_conductance_percent": 0.8}, "LAK": {"specific_resistance_fOhm_m2": 1.9, "conductance_per_fOhm_m2": 0.3056, "perfect_crystal's_ballistic_conductance_per_fOhm_m2": 0.727, "percent_of_channels_reflected": 58.0, "program's_estimate_of_the_k_sum's_error_in_the_conductance_percent": 0.8}, "PBEsol+SOC": {"specific_resistance_fOhm_m2": 1.63, "conductance_per_fOhm_m2": 0.3437, "perfect_crystal's_ballistic_conductance_per_fOhm_m2": 0.781, "percent_of_channels_reflected": 56.0, "program's_estimate_of_the_k_sum's_error_in_the_conductance_percent": 0.8}}, "range_across_methods_as_percent_of_their_mean": 28.3, "resistivity_that_one_such_boundary_across_a_line_every_10_nm_would_add_uOhm_cm": {"r²SCAN": 15.9, "PBEsol": 14.3, "LAK": 19.0, "PBEsol+SOC": 16.3}, "copper_calculated_likewise": {"boundary": "Σ5 (210)[001] symmetric tilt boundary", "specific_resistance_fOhm_m2": {"r²SCAN": 0.142, "PBEsol": 0.14, "LAK": 0.146}, "this_boundary's_over_that": {"r²SCAN": 11, "PBEsol": 10, "LAK": 13}}, "the_boundary": {"about": "In r²SCAN, for the clean boundary in the periodic bicrystal. A bond joins atoms within 3.83 Å. An atom is disturbed if its neighbours lie, as a root mean square, over a tenth of the shortest bond from their places in either grain.", "lattice_constants_A": [3.169, 3.169, 3.169], "energy_J_m2": 2.697, "excess_volume_A3_per_A2": 0.27, "repeat's_area_A2": 54.1, "the_boundary's_plane_is": "no mirror or glide plane", "disturbed_atoms_per_nm2": 31.4, "net_bonds_missing_per_nm2": 11.1, "shortest_distances_A": {"bicrystal": {"W–W": 2.46}, "bulk": {"W–W": 2.74}}}, "its_electrons": {"method": "r²SCAN", "percent_reflected_at_0.15_eV_below_the_Fermi_level_at_it_and_0.15_eV_above": [55, 57, 59], "least_and_most_Bader_charge_e": {"between_the_crystals": {"W": [-0.2, 0.09]}, "in_the_lower_crystal": {"W": 0.01}}}, "structure": {"repeat_in_the_plane_A": [[7.7624, 0.0, 0.0], [1.2937, 6.967, 0.0]], "lower_crystal": {"fills_the_heights_below_A": 3.597, "vectors_A": [[-1.2937, -6.967, 0.0], [7.7624, 0.0, 0.0], [-1.2937, 2.4024, 0.2942]], "atoms_A": [["W", 1.741, 3.629, 6.392]]}, "atoms_between_A": [["W", 1.736, 2.911, 3.744], ["W", 8.206, 5.314, 4.044], ["W", 5.622, 0.747, 4.336], ["W", 4.328, 3.146, 4.625], ["W", 3.033, 5.547, 4.914], ["W", 0.446, 0.984, 5.216], ["W", 6.919, 3.386, 5.512], ["W", 5.622, 5.785, 5.804], ["W", 3.033, 1.222, 6.086], ["W", 1.735, 3.627, 6.396], ["W", 8.21, 6.031, 6.689], ["W", 5.631, 1.466, 6.989], ["W", 4.336, 3.871, 7.265], ["W", 3.029, 6.262, 7.557], ["W", 0.438, 1.71, 7.871], ["W", 6.919, 4.114, 8.182], ["W", 5.639, 6.518, 8.449], ["W", 3.036, 1.951, 8.696], ["W", 1.715, 4.355, 9.052], ["W", 8.208, 6.739, 9.388], ["W", 5.648, 2.189, 9.658], ["W", 4.356, 4.587, 9.898], ["W", 3.025, 6.948, 10.11], ["W", 8.152, 2.436, 10.561], ["W", 6.942, 4.849, 10.885], ["W", 4.353, 0.29, 11.064], ["W", 3.012, 2.698, 11.204], ["W", 1.657, 4.999, 11.905], ["W", 6.898, 0.485, 12.159], ["W", 5.714, 2.901, 12.392], ["W", 4.343, 5.224, 12.475], ["W", 1.788, 0.625, 12.533], ["W", 3.341, 2.599, 13.715], ["W", 4.619, 0.208, 13.768], ["W", 7.242, 4.828, 13.815], ["W", 0.693, 2.481, 14.17], ["W", 3.442, 6.901, 14.868], ["W", 4.73, 4.516, 14.991], ["W", 6.016, 2.132, 15.123], ["W", 8.596, 6.711, 15.348], ["W", 2.088, 4.341, 15.72], ["W", 3.428, 1.911, 16.18], ["W", 6.057, 6.464, 16.378], ["W", 7.323, 4.067, 16.605], ["W", 0.815, 1.676, 16.934], ["W", 3.43, 6.204, 17.322], ["W", 4.747, 3.818, 17.574], ["W", 6.037, 1.411, 17.817], ["W", 8.606, 5.982, 18.116], ["W", 2.125, 3.579, 18.425], ["W", 3.439, 1.167, 18.751], ["W", 6.036, 5.734, 19.023], ["W", 7.323, 3.336, 19.304], ["W", 0.844, 0.932, 19.609], ["W", 3.431, 5.49, 19.921], ["W", 4.732, 3.092, 20.205], ["W", 6.026, 0.689, 20.492], ["W", 8.61, 5.255, 20.787], ["W", 2.14, 2.852, 21.084], ["W", 3.436, 0.451, 21.381], ["W", 6.022, 5.015, 21.668], ["W", 7.315, 2.621, 21.959], ["W", 0.842, 0.218, 22.255]], "upper_crystal": {"fills_the_heights_above_A": 22.404, "vectors_A": [[1.2937, 6.967, 0.0], [-7.7624, 0.0, 0.0], [1.2937, -2.4024, 0.2942]], "atoms_A": [["W", 7.315, 3.338, 19.315]]}}, "notes_on_the_results": {"doubts": ["In the transmission's longer slab r²SCAN leaves a force of 0.13 eV/Å on a relaxed atom."]}, "run_times": ["r²SCAN relaxation between two leads, in our DFT code (111 atoms): 19 s on one H100.", "r²SCAN transmission in our DFT code (165 atoms): 248 s on one H100.", "PBEsol transmission in our DFT code (165 atoms): 232 s on one H100.", "LAK transmission in our DFT code (165 atoms): 302 s on one H100.", "PBEsol+SOC transmission in our DFT code (165 atoms): 1,210 s on one H100."]}